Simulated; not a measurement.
{"formula": "Fe2Si", "space_group": "P-3m1", "property": "Raman spectrum", "method": {"name": "harmonic modes at Γ, from force constants by displacements in r²SCAN", "program": "The DFT code, with our own scripts for the modes and their symmetries", "known_error": "In our tests on 8 metals, half of 23 measured Raman lines were met within 2.1%, but three were 13 to 15% off."}, "notes": ["Only a few kinds of bond are examined in naming a mode's motion, so it may also stretch others.", "The lines' areas aren't calculated.", "Scattering by magnons is left out.", "The k-points can move a metal's low modes far: in our tests a denser mesh raised one by half in one metal, and made a large imaginary one real in another.", "The remaining notes are on the crystal's structure and ground state.", "r²SCAN puts the magnetic metals Cr, Fe and Co too low in energy beside many of their compounds, so one that has been made can seem unstable, most of all where that element is among its competing phases.", "r²SCAN can give a metal moments that are too large, or that the real one lacks, and can choose the wrong order."], "caution": "Some of these results are doubtful; see the notes after them.", "values": {"lines_allowed_by_symmetry": 4, "strongest_line_cm-1": null, "strongest_line_percent_of_area": null, "strongest_line_efficiency_1e-9_per_cm_per_sr": null, "total_efficiency_1e-9_per_cm_per_sr": null, "lines": [{"frequency_cm-1": 248, "symmetry": "Eg", "kinetic_energy_and_motion": "Fe 70%, Si 30%"}, {"frequency_cm-1": 284, "symmetry": "A1g", "kinetic_energy_and_motion": "Fe 68%, Si 32%"}, {"frequency_cm-1": 351, "symmetry": "A1g", "kinetic_energy_and_motion": "Si 68%, Fe 32%; stretches Fe–Si"}, {"frequency_cm-1": 379, "symmetry": "Eg", "kinetic_energy_and_motion": "Si 70%, Fe 30%; stretches Fe–Si"}], "optical_modes_by_where_symmetry_allows_them": {"Raman": "2A1g + 2Eg", "infrared": "3A2u + 3Eu"}}, "structure": {"cell": {"a": 3.898, "c": 4.813}, "sites": [["Fe", "1a", 0, 0, 0], ["Fe", "1b", 0, 0, 0.5], ["Fe", "2d", "1/3", "2/3", 0.1789], ["Si", "2d", "1/3", "2/3", 0.6797]], "relaxed_in": "r²SCAN", "starting_structure": "a calculated one from the Materials Project"}, "ground_state": {"method": "r²SCAN", "program": "dft", "energy_above_hull_meV_per_atom": 28, "magnetic_order": "antiferromagnetic"}, "notes_on_the_results": {"notes": ["In r²SCAN the crystal has no gap, so any laser would be in resonance.", "A separate calculation of its harmonic spectrum, by frozen waves, found no imaginary mode at its own wavevectors."]}, "run_times": {"this_property": ["r²SCAN finite-difference Γ-point phonons with their ground state (12 atoms, 845 k-points, spin-polarised): 19 min on 16 vCPUs (AMD EPYC)."]}}